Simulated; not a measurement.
{"formula": "GaTe", "space_group": "C2/m", "property": "relaxed structure and ground state", "method": {"name": "rVV10", "program": "VASP 6.6.1", "in_general": "The crystal is relaxed with density functional theory in VASP, a plane-wave PAW code, using rVV10, a nonlocal van der Waals functional, with spin. DFT starts from a learned potential's guess (PET-MAD or PET-OMat) where that lies near the starting structure, and from the starting structure too where the guess goes far. A few collinear magnetic orders are tried wherever a moment survives, and the relaxation keeps the starting symmetry unless such an order lowers it. All this is at 0 K, for perfectly ordered crystals, without zero-point energy, spin–orbit coupling or a Hubbard U. VASP gives the energies, forces and stresses, and our own optimiser moves the atoms and the cell, with the stress corrected for the finite cutoff.", "caveats": ["Spin–orbit coupling, which is left out, may narrow or close this gap. In our tests on 257 tellurides, pooled over methods from PBE and r²SCAN to hybrids and G₀W₀, it took 0.2 eV off the gap in the median, and up to 0.6."]}, "structure": {"cell": {"a": 17.498, "b": 4.197, "c": 10.59, "beta": 102.98}, "sites": [["Ga", "4i", 0.0634, 0, 0.0812], ["Ga", "4i", 0.2591, 0, 0.7026], ["Ga", "4i", 0.3648, 0, 0.5815], ["Te", "4i", 0.0374, 0, 0.3289], ["Te", "4i", 0.343, 0, 0.3198], ["Te", "4i", 0.342, 0, 0.9535]], "relaxed_in": "rVV10", "starting_structure": "a measured one from the Crystallography Open Database", "before_relaxation": {"space_group": "C2/m", "cell": {"a": 17.404, "b": 4.077, "c": 10.458, "beta": 104.44}, "sites": [["Ga", "4i", 0.0632, 0, 0.0827], ["Ga", "4i", 0.2589, 0, 0.6994], ["Ga", "4i", 0.3626, 0, 0.5809], ["Te", "4i", 0.0403, 0, 0.3274], ["Te", "4i", 0.3417, 0, 0.3223], ["Te", "4i", 0.3434, 0, 0.9487]]}}, "values": {"volume_Å3_per_atom": 31.57, "density_g_per_cm3": 5.19, "formation_energy_eV_per_atom": -0.332, "band_gap_eV": 0.42, "least_direct_gap_eV": 0.42, "magnetic_order": "none"}, "measured": ["Measured at an unlisted temperature: a = 17.404 Å, b = 4.077 Å, c = 10.458 Å and β = 104.44° (Julien-Pouzol et al., Acta Crystallographica B 35, 2848, 1979; COD 2107252). The relaxed volume is 5.5% larger. In the measured cell, the relaxed fractional coordinates put every atom within 0.07 Å of its measured place."], "notes_on_the_results": {"notes": ["Relaxed GaTe: space group C2/m, 12 atoms in the primitive cell, 31.57 Å³ per atom, 5.19 g/cm³", "Neighbours: Ga1 has 1 Ga at 2.48 Å and 3 Te (2 at 2.75 and 1 at 2.76 Å) [GaTe₃, with angles of 100 and 111°]. Ga2 has 1 Ga at 2.48 Å and 3 Te at 2.73 Å [GaTe₃, with angles of 100 and 106°]. Ga3 has 1 Ga at 2.48 Å and 3 Te (1 at 2.71 and 2 at 2.74 Å) [GaTe₃, with angles of 100 and 107°]. Te1 has 3 Ga (2 at 2.74 and 1 at 2.76 Å). Te2 has 3 Ga (1 at 2.71 and 2 at 2.73 Å). Te3 has 3 Ga (1 at 2.73 and 2 at 2.75 Å).", "The strongest bonds, judged by their lengths, form layers, and the shortest contact between those is Te–Te at 3.88 Å.", "DFT ends in this structure both from the starting structure and from a learned potential's guess.", "Formation energy: −0.332 eV per atom, from α-Ga (space group Cmce) and trigonal Te (space group P3_121).", "Magnetism: no moments survive from a start with parallel spins.", "Band gap (rVV10): 0.42 eV, direct, at the zone-boundary point k = (1, 0, −0.5). Spin–orbit coupling, which is left out, may narrow or close this gap. In our tests on 257 tellurides, pooled over methods from PBE and r²SCAN to hybrids and G₀W₀, it took 0.2 eV off the gap in the median, and up to 0.6. Here k is in the reciprocal axes of the conventional cell."]}, "run_times": {"this_calculation": ["VASP, rVV10 single point, 2 runs (12 atoms, 15 k-points, spin-polarised, light settings): 35 to 40 s each on 16 vCPUs (AMD EPYC).", "The learned potential PET-OMat, finite-difference Hessian to precondition DFT's relaxation, 5 runs (12 atoms): 9 to 11 s each on 4 vCPUs (AMD EPYC), summing to 49 s.", "VASP, rVV10 relaxation, 5 runs (12 atoms): from 84 s (15 k-points, 3 steps) to 6.2 min (15 k-points, 9 steps) on 16 vCPUs (AMD EPYC), summing to 17 min.", "VASP, rVV10 single point with band energies (12 atoms, 60 k-points, bands at 166 k-points): 4.2 min on 16 vCPUs (Intel Xeon).", "Together these used 6.1 vCPU-hours."]}}